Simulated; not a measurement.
{"formula": "CeIr2Si2", "space_group": "I4/mmm", "property": "relaxed structure and formation energy", "method": {"name": "r²SCAN", "program": "our DFT code", "known_error": "On alloys and other crystals with few anions or none in our tests, it missed measured formation enthalpies by 0.05 eV per atom and volumes by 1.5% on average."}, "notes": ["A learned potential took the relaxation's first steps, and DFT finished it. No distortion of lower symmetry was looked for, except any that an order of spins or orbitals brings, so the crystal may be unstable against one.", "The values with spin–orbit coupling rest on a further run, with no atom moved and the spins started along c. All the others leave it out. In our tests on six compounds, our DFT code and VASP differed by 0.01 eV per atom on average in the coupling's effect on the formation energy.", "The hull is built from a list of measured and predicted phases of these elements, in the same method. Most of those were relaxed by a learned potential and then loosely by DFT, which in a few left the potential's cell as it was.", "In our tests the cohesive energies of 22 transition metals missed by 0.4 eV per atom on average, and a compound carries its elements' errors in proportion.", "The states at the Fermi level are averaged over about 0.1 eV.", "The formation energy is relative to fcc Ce, fcc Ir and diamond Si.", "r²SCAN leaves the 4f electron of trivalent Ce at the Fermi level, which can make an insulator a metal. A partly filled 4f shell has several states in r²SCAN, and a calculation can end in one that is up to 0.1 eV per atom above the lowest.", "r²SCAN can give a metal moments that are too large, or that the real one lacks, and can choose the wrong order.", "The moment on Ce is the spin alone, without the orbital moment, which opposes the spin and is usually larger."], "values": {"formation_energy_eV_per_atom": -1.127, "energy_above_hull_meV_per_atom": 0, "cohesive_energy_eV_per_atom": 6.64, "band_gap_eV": 0.0, "states_at_fermi_level_per_eV_per_atom": 0.57, "unenhanced_sommerfeld_coefficient_mJ_per_K2_per_mol_of_atoms": 1.33, "density_g_per_cm3": 11.34, "volume_Å3_per_atom": 17.0, "magnetic_order": "antiferromagnetic", "kind_of_order_is_decided_in_this_method": true, "net_moment_μB_per_formula_unit": 0.0, "formation_energy_with_spin_orbit_eV_per_atom": -1.115, "band_gap_with_spin_orbit_eV": 0.0, "states_at_fermi_level_with_spin_orbit_per_eV_per_atom": 0.57, "dimensions_of_bonding": 3, "is_polar": false, "nearest_neighbours_Å": {"Ir–Si": 2.41, "Ce–Si": 3.16}, "neighbours": {"Ce": "8 Si at 3.16 Å and 8 Ir at 3.26 Å", "Ir": "4 Si at 2.41 Å, 4 Ir at 2.90 Å and 4 Ce at 3.26 Å", "Si": "4 Ir at 2.41 Å, 1 Si at 2.52 Å and 4 Ce at 3.16 Å"}, "lowest_mixture_of_other_formulas": [{"formula": "Ce4Ir13Si9", "space_group": "Pmmn", "share_of_atoms": 0.371, "formation_energy_eV_per_atom": -1.046, "structure_is_by_analogy": true}, {"formula": "Ce2Ir3Si3", "space_group": "Pmmn", "share_of_atoms": 0.343, "formation_energy_eV_per_atom": -1.11, "structure_is_by_analogy": true}, {"formula": "Ce2Ir3Si5", "space_group": "Ibam", "share_of_atoms": 0.286, "formation_energy_eV_per_atom": -1.038, "structure_is_from": "the Materials Project"}], "energy_above_that_mixture_meV_per_atom": -61}, "measured": ["Measured at an unlisted temperature: a = 4.088 Å and c = 10.170 Å (Niepmann and Pöttgen, Intermetallics 9, 313, 2001; COD 1535978). The relaxed volume is 0.1% larger. In the measured cell, the relaxed fractional coordinates put every atom within 0.01 Å of its measured place.", "Measured on CeIr2Si2 (phase not stated): Sommerfeld coefficient 12 mJ/(K²·mol of atoms).", "Measured on CeIr2Si2 (phase not stated): band gap 0 eV (a metal, no gap).", "Measured: volume 17.00 Å³/atom (diffraction)."], "structure": {"cell": {"a": 4.098, "c": 10.125}, "sites": [["Ce", "2a", 0, 0, 0], ["Ir", "4d", 0, 0.5, 0.25], ["Si", "4e", 0, 0, 0.3753]], "relaxed_in": "r²SCAN", "before_relaxation": {"source": "a measured one from the Crystallography Open Database", "space_group": "I4/mmm", "cell": {"a": 4.088, "c": 10.17}, "sites": [["Ce", "2a", 0, 0, 0], ["Ir", "4d", 0, 0.5, 0.25], ["Si", "4e", 0, 0, 0.3758]]}}, "notes_on_the_results": {"notes": ["Another structure of this formula, one from the Materials Project in space group P4/nmm, lies 1 meV per atom below the crystal, which counts as a tie, and has nearly the same volume.", "The relaxed crystal is itself among the listed phases, one from the Materials Project, and the Materials Project or the COD lists a sample in its space group."]}, "run_times": {"relaxation_and_ground_state": ["Our DFT code, r²SCAN single point, 8 runs: from 10 s (5 atoms, 512 k-points, light settings) to 90 s (5 atoms, 12×12×12 k-mesh, spin-polarised) on 4 vCPUs (AMD EPYC), summing to 4.8 min.", "Our DFT code, r²SCAN single point, 6 runs (spin-polarised): from 23 s (10 atoms, 288 k-points, light settings) to 4.2 min (20 atoms, 432 k-points) on 16 vCPUs (AMD EPYC), summing to 9.2 min.", "Our DFT code, r²SCAN relaxation (5 atoms, 512 k-points, spin-polarised, 4 steps): 58 s on 4 vCPUs (AMD EPYC).", "Our DFT code, r²SCAN relaxation, 2 runs (spin-polarised, 6 steps): 56 s (10 atoms, 240 k-points) and 3.6 min (20 atoms, 120 k-points) on 16 vCPUs (AMD EPYC).", "Our DFT code, r²SCAN single point with band energies (20 atoms, 432 k-points, bands at 357 k-points, spin-polarised): 6.6 min on 16 vCPUs (AMD EPYC).", "Our DFT code, r²SCAN single point with density of states (20 atoms, 75 k-points, 600-point k-mesh for the density of states, spin-polarised): 91 s on 16 vCPUs (AMD EPYC).", "Our DFT code, r²SCAN+SOC single point with density of states (20 atoms, 75 k-points, 600-point k-mesh for the density of states): 23 min on 16 vCPUs (AMD EPYC).", "Together these used 12 vCPU-hours."]}}